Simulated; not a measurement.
{"title": "A matched pair for the selective deposition of HfO₂: HfCp₂Cl₂, with AcOH as the inhibitor, on Cu(111) and on HfO₂", "precursor": "HfCp₂Cl₂ [dichlorobis(cyclopentadienyl)hafnium]", "inhibitor": "AcOH [acetic acid]", "co-reactant": "H₂O [water]", "series": ["Selective deposition: each precursor, after AcOH [acetic acid], on two surfaces. The first is bare Cu(111), and the second is amorphous HfO₂ with 6.7 OH per nm²", "Selective deposition: HfCp₂Cl₂ [dichlorobis(cyclopentadienyl)hafnium], after each inhibitor, on two surfaces. The first is bare Cu(111), and the second is amorphous HfO₂ with 6.7 OH per nm²"], "method": "Plane-wave PAW DFT, on periodic slabs. Learned potentials quenched any glass and proposed the poses and paths, and r²SCAN+rVV10 refined the lowest, so it gives the structures, bond lengths and charges. The other functionals' energies are single points on those structures, with hybrids only where the slab has a gap. A lower pose or path may exist, and only a few sorts of first reaction were searched. On a layer those were up to three sorts at what is left of the surface, and one attack on the inhibitor.", "known_errors": "Such calculations failed our test of whether they predict a measured selectivity. A kinetic rule, which we fixed beforehand, turned their energies into a call of growth on one surface, on the other, or with no selectivity. It was right for 22 of 50 published cases (44%), where always saying “no selectivity” is right for 25. Of the 25 selective cases it got 6 and had 3 backwards, and it called 9 of the other 25 selective. Where all the functionals agreed it was right for 19 of 38. On 24 further cases it got 11, as does that same guess. This tests the slabs, the energies and that rule together, and says nothing of any one energy's accuracy. The simpler comparisons of rates that are given here weren't tested themselves, and neither they nor the methods' agreement should be read as a forecast of whether or where a film grows. Each surface is one small, ideal patch, which is taken to stay as it is. A rate is that of the most reactive site that was found, however scarce, so a face with few such sites can seem as reactive as one with many. Steps, grain boundaries, dirt, later reactions, the precursor's decomposition in the gas and the growth of nuclei are left out, so a ratio of first steps' rates isn't a film's selectivity. This method's transition states missed our check against measurements: r²SCAN+rVV10 put 18 of 19, mostly of small molecules on silicon and metals, lower against the gas than experiments do, and was off by 0.38 eV on average (76% of their mean size, or 3.7 decades in a rate at 250 °C), and rev-vdW-DF2 by 0.30 eV (59%). A second check judged r²SCAN+rVV10's mean errors by pass marks that we fixed beforehand. Its measurements are mostly of small molecules, and its desorptions mostly of weakly bound ones, near 200 K. The 55 free-energy barriers to desorption from metals were 22% off, mostly too high, which passes, but is no better than guessing one value for all (rev-vdW-DF2 was 30% off, mostly too low, and misses). Without Au and Ag r²SCAN+rVV10's error is 32%, which would miss. The 31 on bare oxides and graphite were 18% off, which passes (rev-vdW-DF2 was 29% off, and misses). The 20 prefactors of desorption were 1.5 decades off, mostly too high, which only just passes, but is no better than guessing one value for all. The 16 free-energy barriers to a first reaction on metals were 26% off, mostly too low, which misses (rev-vdW-DF2 was 26% off, mostly too low, and misses). The 14 free-energy barriers to a layer's decomposition on metals were 51% off, mostly too high, which misses, and is no better than guessing one value for all (rev-vdW-DF2 was 50% off, and misses). The worst was four times too high, in a perfect layer that left its fragments no free site, and 3 more layers gave no value. The 10 chances that a precursor reacts at a collision were 4.2 decades off, too high in 8, which misses, and is no better than guessing one value for all (rev-vdW-DF2 was 4.0 decades off, too high in 8, and misses). About half of those references are our estimates from the dose that saturates a face, whereas the calculation is for its best site. The 12 chances that H₂ or CH₄ reacts at a collision with a metal were 1.6 decades off, too high in 12, which passes (rev-vdW-DF2 was 1.0 decades off, too high in 10, and passes). The 43 full layers' densities were 27% off, which misses. On metals the outcome was right for 42 of 43 molecules that react on heating, and 18 of 27 that leave whole, which misses. Another 5 of its slowest cases hadn't ended. No rate was checked for a precursor of Mo, Ru or Hf, on a native oxide, or for any precursor on a layer.", "definitions": "Energies are electronic ones, in eV, with no zero-point term. A binding energy, a top and a reaction energy count from the surface and the molecule apart, and are negative where they lie lower. A reaction's top is its highest saddle, or what stands in for one, and its products may lie higher still. Its barrier is that top above the whole molecule's bound state, as it's given. No barrier was searched between that state and the gas or a path's start, so the desorption barrier is taken as the binding's size. A reaction's values are those of the site where its path was followed, and its product may lie lower at another. A table of the fastest reaction's rates takes each method's own fastest at each temperature. But on a layer each reaction's way in from the gas was followed too, and gives the top where it's the harder step. A layer's loss counts from the intact layer, with any co-reactant apart. It's that of one of the better-held molecules, so a weaker one may go sooner, and the last ones later. A method that has no value for it is given r²SCAN+rVV10's in the fates. Those and the uptakes are a freshly dosed layer's, before any co-reactant. A star marks what is bound to the surface, and ·H a molecule or ligand that has taken up a hydrogen.", "rates": {"about": "Rates are by transition-state theory, from each named method's energies on r²SCAN+rVV10's structures, with a value for each temperature. The spread is the range of the methods' logarithms. rev-vdW-DF2 and optB88-vdW are close kin, so their agreement shows little. Gases are ideal, with their translation, rigid rotation, symmetry number and spin. Calculated vibrations are r²SCAN+rVV10's harmonic ones, of the whole molecule and of the surface's light atoms that it engages. A small imaginary one counts as real, and any under 50 cm⁻¹ is raised to that. Estimated vibrations come from a rule of ours, which turns a gas's rigid motions into soft vibrations and is fitted to calculated ones, so their prefactors are only typical ones. On 919 calculated states, most of them outside that fit, it misses the free energy's thermal part by 12% on average (about 13-fold in a rate at 280 °C), and by far more with bulky ligands, so it's shifted to match a like calculated state where there is one. For a bulky precursor that is bonded or reacting on an insulator's layer, that shift instead comes from fits of ours to how tightly its structure is held, made on about 4,000 calculated states. With each face left out in turn, they miss those states' thermal part by 5% on average (about threefold in a rate at 250 °C). They're less sure in the most crowded states, and at a top that is no saddle. On a conductor's layer the same fits are used, and are less sure, since they were made on insulators. They're corrected there by half of their mean miss on the clean face, for that precursor or else for others. Every site is taken to cover 0.2 nm², to match the calculated one, to ignore its neighbours and to trap each molecule that strikes it while it's empty. Desorption follows from that by detailed balance. “At once” marks a constant over kT/h, about 10¹³ s⁻¹, where this theory fails and no spread is given. A reaction's rate is how fast an unreacted site is converted for good, if that were its only reaction. A product can fall back until its by-product leaves, or until a further step uses it up, which is assumed to take a second. Only the time that a site spends unreacted is counted, so a rate can exceed that step's. A reaction with no barrier, whose product lies below the bound molecule, is taken straight from the gas, with no wait as that molecule, so its rate is an upper limit. A layer's group that leaves as a molecule counts as lost only once it's in the gas. An H atom that splits off an arriving molecule on a metal is assumed not to return. The rate includes the wait for a molecule, so it can't exceed the collisions, and methods that all reach that limit may still differ on the barrier. Tunnelling, other conformers and a weakly bound molecule's free gliding are left out, so the spread isn't the whole error. These are single steps on an ideal face, and not rates of growth.", "celsius": [150, 250, 350], "pressures_Pa": {"precursor": 10, "inhibitor": 100, "co-reactant": 100}}, "surfaces": {"Cu(111)": {"is": "bare Cu(111)", "work_function_eV": {"r²SCAN+rVV10": 4.93}}, "HfO₂": {"is": "amorphous HfO₂ with 6.7 OH per nm²", "note": "This is one patch of 1.2 nm² of one glass, whose sites differ from each other and from other patches'.", "slab's_band_edges_from_the_vacuum_eV": {"r²SCAN+rVV10": {"highest_filled": -5.69, "lowest_empty": -1.4}, "HSE06-D3(BJ)": {"highest_filled": -6.39, "lowest_empty": -1.07}}}}, "precursor_on_the_clean_surfaces": {"Cu(111)": {"cell": "0.88 nm², 64 atoms before the gas, 4×4 k-points and 510 eV", "whole_molecule": {"held_by": "1 bond between its Cl and the face's Cu", "shortest_distances_Å": {"its Cl to the face's Cu": 2.51}, "bader_charge_of_the_bound_molecule_e": -0.02, "binding_energy_eV": {"r²SCAN+rVV10": -1.0, "rev-vdW-DF2": -0.75, "optB88-vdW": -0.94, "spread": "0.25 eV (25%)"}, "vibrations": "calculated", "desorption": {"log10_prefactor_per_second_at_250_C": 17.2, "log10_rate_constant_per_second": {"r²SCAN+rVV10": [6.4, 8.5, 9.9], "rev-vdW-DF2": [9.3, 10.9, 11.9], "optB88-vdW": [7.2, 9.1, 10.4], "spread": [2.9, 2.4, 2.0]}}}, "fastest_reaction_by_r²SCAN+rVV10_at_250_C": {"equation": "HfCp₂Cl₂ → C₁₀H₉Cl₂Hf* + H*, by C–H scission", "doubts": ["Some of these results are doubtful; see the notes after them."], "sort": "scission of one of its C–H bonds", "lengths_at_its_top_Å": {"C–H, parting": 1.64}, "bader_charge_of_the_gas's_atoms_at_its_end_e": -0.86, "reaction_energy_eV": {"r²SCAN+rVV10": -0.9, "rev-vdW-DF2": -0.19, "optB88-vdW": -0.17, "spread": "0.73 eV (81%)"}, "vibrations": "calculated", "log10_prefactor_per_second_at_250_C": 12.1, "notes_on_the_results": {"doubts": ["By r²SCAN+rVV10 at 250 °C its H could return within a second, so its rate holds only if that H is carried off."]}}, "other_reactions": [{"equation": "HfCp₂Cl₂ → Hf(C₅H₅)₂Cl* + Cl*", "r²SCAN+rVV10": {"reaction_energy_eV": -0.88}, "notes_on_the_results": {"doubts": ["At 250 °C its product mostly falls back."]}}, {"equation": "HfCp₂Cl₂ → Hf(C₅H₅)Cl₂* + C₅H₅*", "doubts": ["Some of these results are doubtful; see the notes after them."], "r²SCAN+rVV10": {"reaction_energy_eV": -1.23}, "notes_on_the_results": {"doubts": ["At 250 °C its product mostly falls back.", "A stretch of its way has no located saddle, and a higher one may lie there.", "One of its bonds parts where no saddle was located, so its saddle is that of another stage.", "On its path the molecule comes near its periodic image, so the values include that contact."]}}]}, "HfO₂": {"cell": "1.19 nm², 105 atoms before the gas, 1×1 k-points and 540 eV", "whole_molecule": {"held_by": "1 hydrogen bond between its Cl and the face's H", "shortest_distances_Å": {"its Cl to the face's H": 2.49}, "bader_charge_of_the_bound_molecule_e": 0.0, "binding_energy_eV": {"r²SCAN+rVV10": -1.34, "rev-vdW-DF2": -1.17, "HSE06-D3(BJ)": -1.7, "ωB97M-V": -1.51}, "vibrations": "calculated", "desorption": {"log10_prefactor_per_second_at_250_C": 17.6, "log10_rate_constant_per_second": {"r²SCAN+rVV10": [2.9, 5.8], "rev-vdW-DF2": [5.0, 7.4, 9.0], "optB88-vdW": [1.0, 4.2, 6.3], "HSE06-D3(BJ)": [2.3, 4.8], "ωB97M-V": [0.9, 4.1, 6.3]}}}, "fastest_reaction_by_r²SCAN+rVV10_at_250_C": {"equation": "O–H* + HfCp₂Cl₂ → O–Hf(C₅H₅)₂Cl* + HCl", "sort": "exchange of its Cl with the face's O–H", "lengths_at_its_top_Å": {"O–H, parting": 2.23, "Hf–O, forming": 1.94}, "reaction_energy_with_the_by_product_in_the_gas_eV": {"r²SCAN+rVV10": -0.27, "rev-vdW-DF2": -0.13, "optB88-vdW": -0.38, "HSE06-D3(BJ)": -0.49, "ωB97M-V": -0.35, "spread": "0.36 eV (133%)"}, "desorption_barrier_of_the_by_product_eV": {"r²SCAN+rVV10": 0.51, "rev-vdW-DF2": 0.46, "optB88-vdW": 0.53, "HSE06-D3(BJ)": 0.53, "ωB97M-V": 0.43, "spread": "0.10 eV (20%)"}, "vibrations": "calculated", "log10_prefactor_per_second_at_250_C": 13.4}, "other_reactions": [{"equation": "HfCp₂Cl₂ → Hf(C₅H₅)₂Cl* + Cl*", "doubts": ["Some of these results are doubtful; see the notes after them."], "r²SCAN+rVV10": {"reaction_energy_eV": -1.45}, "notes_on_the_results": {"doubts": ["At 250 °C its product mostly falls back.", "Another proposed path, which might be lower, came to nothing in DFT."]}}, {"equation": "O–H* + HfCp₂Cl₂ → O–Hf(C₅H₅)Cl₂* + CpH", "r²SCAN+rVV10": {"reaction_energy_with_the_by_product_in_the_gas_eV": -1.41}}, {"equation": "HfCp₂Cl₂ → HfC₁₀H₁₀Cl* + Cl*", "doubts": ["Some of these results are doubtful; see the notes after them."], "r²SCAN+rVV10": {"reaction_energy_eV": -1.44}, "notes_on_the_results": {"doubts": ["At 250 °C its product mostly falls back.", "One of its bonds parts where no saddle was located, so its saddle is that of another stage."]}}]}}, "inhibitor_on_the_clean_surfaces": {"Cu(111)": {"cell": "0.88 nm², 64 atoms before the gas, 4×4 k-points and 540 eV", "whole_molecule": {"held_by": "1 bond between its O and the face's Cu", "shortest_distances_Å": {"its O to the face's Cu": 2.08}, "bader_charge_of_the_bound_molecule_e": -0.03, "binding_energy_eV": {"r²SCAN+rVV10": -0.67, "rev-vdW-DF2": -0.47, "optB88-vdW": -0.52, "spread": "0.20 eV (30%)"}, "vibrations": "calculated", "desorption": {"log10_prefactor_per_second_at_250_C": 16.1, "log10_rate_constant_per_second": {"r²SCAN+rVV10": [9.0, 10.4, 11.3], "rev-vdW-DF2": [11.4, 12.3, 12.9], "optB88-vdW": [10.8, 11.8, 12.5], "spread": [2.4, 1.9, 1.6]}}}, "fastest_reaction_by_r²SCAN+rVV10_at_250_C": {"equation": "AcOH → OAc* + H*, by O–H scission", "doubts": ["Some of these results are doubtful; see the notes after them."], "sort": "scission of its O–H bond", "lengths_at_its_top_Å": {"O–H, parting": 1.51}, "bader_charge_of_the_gas's_atoms_at_its_end_e": -0.95, "reaction_energy_eV": {"r²SCAN+rVV10": -1.16, "rev-vdW-DF2": -0.72, "optB88-vdW": -0.79, "spread": "0.44 eV (38%)"}, "vibrations": "calculated", "log10_prefactor_per_second_at_250_C": 13.1, "notes_on_the_results": {"doubts": ["By r²SCAN+rVV10 at 250 °C its H could return within a second, so its rate holds only if that H is carried off."]}}, "other_reactions": [{"equation": "AcOH → C₂H₃O₂* + H*, by C–H scission", "r²SCAN+rVV10": {"reaction_energy_eV": -0.23}}]}, "HfO₂": {"cell": "1.19 nm², 105 atoms before the gas, 1×1 k-points and 540 eV", "whole_molecule": {"held_by": "1 bond between its O and the face's Hf and 1 hydrogen bond between its H and the face's O", "shortest_distances_Å": {"its O to the face's Hf": 2.34, "its H to the face's O": 1.51}, "its_most_stretched_bond": "O–H, by 7%", "bader_charge_of_the_bound_molecule_e": -0.03, "binding_energy_eV": {"r²SCAN+rVV10": -1.33, "rev-vdW-DF2": -1.14, "optB88-vdW": -1.29, "HSE06-D3(BJ)": -1.31, "ωB97M-V": -1.31, "spread": "0.19 eV (14%)"}, "vibrations": "calculated", "desorption": {"log10_prefactor_per_second_at_250_C": 17.5, "log10_rate_constant_per_second": {"r²SCAN+rVV10": [7.3], "rev-vdW-DF2": [4.8, 7.2], "optB88-vdW": [3.0, 5.8], "HSE06-D3(BJ)": [2.8, 5.6, 7.5], "ωB97M-V": [2.7, 5.6, 7.5]}}}, "fastest_reaction_by_r²SCAN+rVV10_at_250_C": {"equation": "OH* + AcOH → OAc* + H₂O", "sort": "condensation of its O–H with the face's O–H group", "lengths_at_its_top_Å": {"O–H, parting": 1.2, "H–O, forming": 1.23, "Hf–O, forming": 2.49}, "reaction_energy_with_the_by_product_in_the_gas_eV": {"r²SCAN+rVV10": -0.66, "rev-vdW-DF2": -0.55, "optB88-vdW": -0.63, "HSE06-D3(BJ)": -0.63, "ωB97M-V": -0.67, "spread": "0.12 eV (18%)"}, "desorption_barrier_of_the_by_product_eV": {"r²SCAN+rVV10": 0.53, "rev-vdW-DF2": 0.41, "optB88-vdW": 0.46, "HSE06-D3(BJ)": 0.51, "ωB97M-V": 0.46, "spread": "0.12 eV (23%)"}, "vibrations": "calculated and estimated", "log10_prefactor_per_second_at_250_C": 13.1}, "other_reactions": [{"equation": "AcOH → OAc* + H*, by O–H scission", "r²SCAN+rVV10": {"reaction_energy_eV": -1.57}, "notes_on_the_results": {"doubts": ["No barrier was found.", "At 250 °C its product mostly falls back."]}}]}}, "inhibitor_layers": {"Cu(111)": {"form": "a layer of C₂H₃O₂ from AcOH, held by O–Cu bonds (AcOH → C₂H₃O₂* + ½ H₂)", "molecules_in_the_cell": 10, "molecules_per_nm2": 6.7, "height_Å": 4.5, "bonds_to_the_face": {"O–Cu": {"for_each_molecule": 2.2, "mean_Å": 2.01}}, "share_of_the_face_hidden_from_above": 0.97, "widest_opening_from_above_Å": 0.6, "widest_opening_with_one_missing_Å": 2.1, "energy_of_adding_the_first_eV": {"r²SCAN+rVV10": -0.81, "rev-vdW-DF2": -0.52, "optB88-vdW": -0.62, "spread": "0.29 eV (36%)"}, "loss_by_heat": {"equation": "C₂H₃O₂* → C₂H₃O* + O*", "doubts": ["An acid's layer on a metal may also decompose by C–H scission, which wasn't searched, and so may go far sooner than this.", "Some of these results are doubtful; see the notes after them."], "reaction_energy_eV": {"r²SCAN+rVV10": 2.23, "rev-vdW-DF2": 2.28, "optB88-vdW": 2.32, "spread": "0.09 eV (4%)"}, "vibrations": "calculated and estimated", "log10_rate_of_crossing_its_top_per_molecule_per_second": {"r²SCAN+rVV10": [-14.0, -8.8, -5.3], "rev-vdW-DF2": [-14.0, -8.8, -5.3], "optB88-vdW": [-14.5, -9.2, -5.6], "spread": [0.5, 0.4, 0.3]}, "notes_on_the_results": {"doubts": ["By r²SCAN+rVV10 at 250 °C its product mostly falls back, so its rate of crossing is an upper limit on its decomposing by this path.", "In C₂H₃O₂* → C₂H₃O* + O* nothing was followed to the gas. Its products lie where the path ended, which may be far above their lowest places. So the molecule may decompose nearly as fast as it crosses that top.", "At the top of C₂H₃O₂* → CH₃* + CO₂ one of the face's Cu atoms is pulled 3.0 Å out of it. The top's energy includes that, so it isn't the reaction's on a flat face."]}}, "loss_by_H₂O": {"equation": "C₂H₃O₂* + H₂O → AcOH + OH*", "doubts": ["Some of these results are doubtful; see the notes after them."], "reaction_energy_with_the_by_product_in_the_gas_eV": {"r²SCAN+rVV10": 0.68, "rev-vdW-DF2": 0.58, "optB88-vdW": 0.72, "spread": "0.14 eV (21%)"}, "vibrations": "calculated", "log10_rate_per_molecule_per_second": {"r²SCAN+rVV10": [-0.4, 0.9], "rev-vdW-DF2": [-1.0, -0.6, -0.3], "optB88-vdW": [-1.1, -0.4, -0.1]}, "notes_on_the_results": {"doubts": ["This is of H₂O's binding. The face has rearranged under the bound molecule, in that 2 of its Cu–O bonds parted. The binding includes that, and no barrier to it was searched for."]}}}, "HfO₂": {"height_Å": 2.2, "bonds_to_the_face": {"C–Hf": {"for_each_molecule": 0.2, "mean_Å": 2.74}, "O–Hf": {"for_each_molecule": 2.4, "mean_Å": 2.26}}, "share_of_the_face_hidden_from_above": 0.95, "widest_opening_with_one_missing_Å": 1.4, "energy_of_adding_the_first_eV": {"r²SCAN+rVV10": -0.66, "rev-vdW-DF2": -0.55, "optB88-vdW": -0.63, "HSE06-D3(BJ)": -0.63, "ωB97M-V": -0.67, "spread": "0.12 eV (18%)"}, "loss_by_H₂O": {"equation": "C₂H₃O₂* + H₂O → AcOH + OH*", "doubts": ["Where a top has no imaginary vibration, its softest one is taken as the reaction's.", "Some of these results are doubtful; see the notes after them."], "reaction_energy_with_the_by_product_in_the_gas_eV": {"r²SCAN+rVV10": 0.88, "rev-vdW-DF2": 0.72, "optB88-vdW": 0.86, "ωB97M-V": 0.97}, "vibrations": "calculated", "log10_rate_per_molecule_per_second": {"r²SCAN+rVV10": [-5.6, -4.2, -3.2], "rev-vdW-DF2": [-6.4, -4.9, -3.8], "optB88-vdW": [-5.7, -4.3, -3.3], "HSE06-D3(BJ)": [-6.5, -5.0, -3.9], "ωB97M-V": [-6.0, -4.5, -3.5], "spread": [0.9, 0.7]}, "notes_on_the_results": {"doubts": ["Another proposed path, which might be lower, came to nothing in DFT.", "Its top has no imaginary vibration among the atoms that were moved, so it's very flat, or needs more of the face to move.", "The layer is crowded, in that its weakest molecule gains 0.8 eV less than a lone one in r²SCAN+rVV10. Any one molecule's loss can relieve that, so a fast loss may only thin the layer."]}}, "notes_on_the_results": {"doubts": ["At 200 °C, with the inhibitor at 100 Pa and what it gives off at 0.1 Pa, this layer's free energy is about 0.3 eV a cell above that of a layer of 7 molecules, by r²SCAN+rVV10 and a lone molecule's thermal terms. So it would fill only with more of the inhibitor, or less of that gas."]}}}, "precursor_on_a_full_layer": {"Cu(111)": {"cell": "1.48 nm², with 178 atoms in the slab and its layer, 2×2 k-points and a cutoff of 540 eV", "not_searched": ["The clean face's reaction HfCp₂Cl₂ → C₁₀H₉Cl₂Hf* + H*, by C–H scission wasn't searched here.", "The products of scission of its Hf–Cl bond didn't keep their bonds as DFT relaxed them.", "The products of scission of its Hf–C₅H₅ bond didn't keep their bonds as DFT relaxed them."], "whole_molecule": {"held_by": "no bond or hydrogen bond, going by distances", "shortest_distances_Å": {"its Cl to an inhibitor's H": 2.91}, "height_of_its_Hf_above_the_undisturbed_layer's_highest_heavy_atom_Å": 4.0, "bader_charge_of_the_bound_molecule_e": 0.01, "binding_energy_eV": {"r²SCAN+rVV10": -0.42, "rev-vdW-DF2": -0.37, "optB88-vdW": -0.56, "spread": "0.19 eV (45%)"}, "vibrations": "estimated", "desorption": {"log10_rate_constant_per_second": {"r²SCAN+rVV10": ["at once", "at once", "at once"], "rev-vdW-DF2": ["at once", "at once", "at once"], "optB88-vdW": [12.3, "at once", "at once"]}}}, "fastest_reaction_by_r²SCAN+rVV10_at_250_C": {"equation": "[C₂H₃O₂]* + HfCp₂Cl₂ → Cl* + [C₂H₃O₂]Hf(C₅H₅)₂Cl*, where the inhibitor's group is in square brackets", "doubts": ["Some of these results are doubtful; see the notes after them."], "sort": "an attack at the O that anchors the inhibitor, with a ligand going to the face's Cu", "lengths_at_its_top_Å": {"Hf–Cl, parting": 2.46, "Hf–O, forming": 3.01}, "vibrations": "estimated", "log10_prefactor_per_second_at_250_C": 12.1, "notes_on_the_results": {"doubts": ["By r²SCAN+rVV10 at 250 °C its product mostly falls back, so its rate rests on the assumed further step, and would be higher if that is quicker.", "Its saddle wasn't followed down to the reactants and the products.", "The search drew one of the face's own Cu atoms 2.2 Å up, and the energies include that. No barrier to that was calculated.", "The search drew one of the face's own Cu atoms 2.6 Å up in the products, and the energies include that. No barrier to that was calculated."]}}}, "HfO₂": {"cell": "1.19 nm², with 145 atoms in the slab and its layer, 1×1 k-points and a cutoff of 540 eV", "not_searched": ["The layer leaves no site for exchange of its Cl with the face's O–H.", "The layer leaves no site for exchange of its C₅H₅ with the face's O–H.", "The clean face's reaction HfCp₂Cl₂ → HfC₁₀H₁₀Cl* + Cl* wasn't searched here.", "The clean face's reaction HfCp₂Cl₂ → Hf(C₅H₅)₂Cl* + Cl* wasn't searched here."], "whole_molecule": {"held_by": "no bond or hydrogen bond, going by distances", "shortest_distances_Å": {"its Cl to an inhibitor's H": 2.66}, "bader_charge_of_the_bound_molecule_e": 0.01, "binding_energy_eV": {"r²SCAN+rVV10": -0.92, "rev-vdW-DF2": -0.83, "optB88-vdW": -1.14, "HSE06-D3(BJ)": -0.98, "ωB97M-V": -1.06, "spread": "0.31 eV (34%)"}, "vibrations": "estimated", "desorption": {"log10_prefactor_per_second_at_250_C": 17.6, "log10_rate_constant_per_second": {"r²SCAN+rVV10": [8.0, 9.9, 11.1], "rev-vdW-DF2": [9.1, 11.8], "optB88-vdW": [7.8, 9.3], "HSE06-D3(BJ)": [7.3, 9.3, 10.6], "ωB97M-V": [6.3, 8.5, 9.9]}}}, "fastest_reaction_by_r²SCAN+rVV10_at_250_C": {"equation": "[C₂H₃O₂]* + HfCp₂Cl₂ → Cl* + [C₂H₃O₂]Hf(C₅H₅)₂Cl*, where the inhibitor's group is in square brackets", "doubts": ["Some of these results are doubtful; see the notes after them."], "sort": "an attack at the O that anchors the inhibitor, with a ligand going to the face's Hf", "lengths_at_its_top_Å": {"Hf–Cl, parting": 2.49, "Hf–O, forming": 2.89, "Cl–Hf, forming": 3.14}, "vibrations": "estimated", "log10_prefactor_per_second_at_250_C": 11.4, "notes_on_the_results": {"doubts": ["By r²SCAN+rVV10 at 250 °C its product mostly falls back, so its rate rests on the assumed further step, and would be higher if that is quicker.", "Its saddle wasn't followed down to the reactants and the products.", "Other bonds changed too, or an inhibitor was pushed up, and the energies include that."]}}}}, "precursor_on_a_layer_with_one_molecule_missing": {"Cu(111)": {"cell": "1.48 nm², with 171 atoms in the slab and its layer, 2×2 k-points and a cutoff of 540 eV", "doubts": ["Some of these results are doubtful; see the notes after them."], "not_searched": ["The clean face's reaction HfCp₂Cl₂ → C₁₀H₉Cl₂Hf* + H*, by C–H scission wasn't searched here.", "The products of scission of its Hf–C₅H₅ bond didn't keep their bonds as DFT relaxed them."], "whole_molecule": {"held_by": "no bond or hydrogen bond, going by distances", "shortest_distances_Å": {"its Cl to an inhibitor's H": 2.66}, "height_of_its_Hf_above_the_undisturbed_layer's_highest_heavy_atom_Å": 2.3, "bader_charge_of_the_bound_molecule_e": 0.02, "binding_energy_eV": {"r²SCAN+rVV10": -0.68, "rev-vdW-DF2": -0.46, "optB88-vdW": -0.78, "spread": "0.32 eV (47%)"}, "vibrations": "estimated", "desorption": {"log10_prefactor_per_second_at_250_C": 17.6, "log10_rate_constant_per_second": {"r²SCAN+rVV10": [10.8, 12.2, 13.0], "rev-vdW-DF2": ["at once", "at once", "at once"], "optB88-vdW": [9.7, 11.2, 12.3]}}}, "fastest_reaction_by_r²SCAN+rVV10_at_250_C": {"equation": "[C₂H₃O₂]* + HfCp₂Cl₂ → Cl* + [C₂H₃O₂]Hf(C₅H₅)₂Cl*, where the inhibitor's group is in square brackets", "sort": "an attack at the O that anchors the inhibitor, with a ligand going to the face's Cu", "lengths_at_its_top_Å": {"Hf–Cl, parting": 2.44, "Hf–O, forming": 2.64}, "reaction_energy_eV": {"r²SCAN+rVV10": -1.14, "rev-vdW-DF2": -0.86, "optB88-vdW": -1.15, "spread": "0.29 eV (25%)"}, "vibrations": "estimated", "log10_prefactor_per_second_at_250_C": 11.6}, "other_reactions": [{"equation": "HfCp₂Cl₂ → Hf(C₅H₅)₂Cl* + Cl*", "doubts": ["Some of these results are doubtful; see the notes after them."], "r²SCAN+rVV10": {"reaction_energy_eV": 0.52}, "notes_on_the_results": {"doubts": ["At 250 °C its product mostly falls back.", "Its product has a HfC₁₀H₁₀Cl with no bond to the face or the layer. Whether that would stay wasn't calculated.", "The search moved inhibitors by up to 2.1 Å across the face, and the energies include that. No barrier to those moves was calculated, so the layer may block more than this shows."]}}], "notes_on_the_results": {"doubts": ["The search moved inhibitors by up to 2.0 Å across the face, and the energies include that. No barrier to those moves was calculated, so the layer may block more than this shows."]}}, "HfO₂": {"cell": "1.19 nm², with 140 atoms in the slab and its layer, 1×1 k-points and a cutoff of 540 eV", "not_searched": ["The clean face's reaction HfCp₂Cl₂ → HfC₁₀H₁₀Cl* + Cl* wasn't searched here.", "The clean face's reaction HfCp₂Cl₂ → Hf(C₅H₅)₂Cl* + Cl* wasn't searched here."], "whole_molecule": {"held_by": "no bond or hydrogen bond, going by distances", "shortest_distances_Å": {"its H to an inhibitor's O": 2.19}, "height_of_its_Hf_above_the_undisturbed_layer's_highest_heavy_atom_Å": 2.3, "bader_charge_of_the_bound_molecule_e": 0.0, "binding_energy_eV": {"r²SCAN+rVV10": -0.76, "rev-vdW-DF2": -0.68, "optB88-vdW": -0.97, "HSE06-D3(BJ)": -0.82, "ωB97M-V": -0.88, "spread": "0.29 eV (38%)"}, "vibrations": "estimated", "desorption": {"log10_prefactor_per_second_at_250_C": 17.6, "log10_rate_constant_per_second": {"r²SCAN+rVV10": [9.9, 11.4, 12.4], "rev-vdW-DF2": [10.9, 12.2, 13.1], "optB88-vdW": [7.5, 9.4], "HSE06-D3(BJ)": [9.2, 10.8, 11.9], "ωB97M-V": [8.5, 10.3, 11.4]}}}, "other_reactions": [{"equation": "O–H* + HfCp₂Cl₂ → O–Hf(C₅H₅)₂Cl* + HCl", "doubts": ["Some of these results are doubtful; see the notes after them."], "r²SCAN+rVV10": {"reaction_energy_with_the_by_product_in_the_gas_eV": 0.37}, "notes_on_the_results": {"doubts": ["Its saddle wasn't followed down to the reactants and the products.", "The search drew one of the face's own O atoms 2.8 Å up, and the energies include that. No barrier to that was calculated.", "The search drew one of the face's own O atoms 2.6 Å up in the products, and the energies include that. No barrier to that was calculated.", "Other bonds changed too, or an inhibitor was pushed up, and the energies include that."]}}, {"equation": "[C₂H₃O₂]* + HfCp₂Cl₂ → Cl* + [C₂H₃O₂]Hf(C₅H₅)₂Cl*, where the inhibitor's group is in square brackets", "doubts": ["Some of these results are doubtful; see the notes after them."], "r²SCAN+rVV10": {"reaction_energy_eV": 0.28}, "notes_on_the_results": {"doubts": ["At 250 °C its product mostly falls back.", "Its saddle wasn't followed down to the reactants and the products.", "Other bonds changed too, or an inhibitor was pushed up, and the energies include that."]}}], "notes_on_the_results": {"doubts": ["The precursor binds less strongly here than on the full layer. That layer's pose was tried here too, less the missing molecule, and did worse than there."]}}}, "comparison": {"about": "These are calculated steps on ideal slabs, and no forecast of whether or where a film grows, even where the methods agree. A rule that we built on such steps called 22 of 50 published cases of selective deposition rightly (44%), where always saying “no selectivity” gets 25. What follows comes from the same states as the rates above. The precursor's uptake is how often an empty site gains it for at least a second. Where the bound molecule stays that long, every collision is assumed to count, less any that a calculated saddle before that state turns back. Otherwise it's the collisions times the chance of its likeliest reaction that leaves its central atom there. It has a range where a product can fall back or carry that atom off, or where the whole molecule, if it ignored its neighbours, would fill most sites but leaves within a second, as the further step that uses that state up takes a second or no time. Where r²SCAN+rVV10 has a by-product leave within that second, its calculated exit is the further step, and gives no range. By our own criterion the inhibitor stays where a lone molecule takes the layer's form within 100 s at 100 Pa, and then can't return to the gas within a second. A form that loses an H to a metal, or an acidic one to a bare metallic nitride's N or a metal's adsorbed O (whose hop to the metal is assumed), stays instead unless it's over 0.2 eV uphill in free energy, with that H adsorbed or gone as H₂ at 0.1 Pa, and always where we lack the H's energy. The layer is then taken to be complete, unless heat removes one of its molecules, or takes one over the top of a scission on a metal (other than a β hydrogen's), within a second, which may only thin it, and the precursor then has no rate. Nor has it where a form that wouldn't last crosses such a top, or loses one of two fragments other than H, sooner than it returns to the gas. Otherwise, where no form stays the surface is taken to be clean, though a few molecules may still break there, and where only another form does, whose layer wasn't calculated, the precursor has no rate. A layer is full by our own cut-off on what a further molecule gains, and a missing molecule's site is as it was before the inhibitor came. Further bonds, cross-links and reactions of a molecule's leftover ligands are left out, and only a few sorts of loss were searched. A form that has given off a by-product is assumed not to return, though on a hydroxylated oxide it might, by taking a neighbouring OH's proton.", "the_inhibitor's_fate": {"Cu(111)": {"note": "These leave out a possible way of decomposing, which wasn't searched.", "r²SCAN+rVV10": ["stays", "stays", "stays"], "rev-vdW-DF2": ["stays", "stays", "stays but may not fill its layer"], "optB88-vdW": ["stays", "stays", "stays"]}, "HfO₂": {"note": "These leave out its decomposition, which has no calculated rate.", "r²SCAN+rVV10": ["stays but may not fill its layer", "stays but may not fill its layer", "stays but may not fill its layer"], "rev-vdW-DF2": ["stays but may not fill its layer", "stays but may not fill its layer", "stays but may not fill its layer"], "optB88-vdW": ["stays", "stays", "stays"], "HSE06-D3(BJ)": ["stays but may not fill its layer", "stays but may not fill its layer", "stays but may not fill its layer"], "ωB97M-V": ["stays but may not fill its layer", "stays but may not fill its layer", "stays"]}}, "log10_of_the_precursor's_uptake_on_Cu(111)_over_that_on_HfO₂": {"without the inhibitor": {"r²SCAN+rVV10": ["-3.1 to 0.0", "-5.2 to 0.1", "-4.9 to 0.2"], "rev-vdW-DF2": ["-9.4 to -2.5", "-9.4 to -2.3", "-8.1 to -2.1"], "optB88-vdW": ["-9.2 to -2.0", "-10.7 to -2.6", "-9.9 to -2.9"], "spread": [6.3, 5.5, 5.0]}}, "at_250_C": {"the inhibitor": "By r²SCAN+rVV10, on Cu(111) the inhibitor stays, and on HfO₂ it stays but may not fill its layer. On Cu(111) the layer's form lasts only if the H that it loses is carried off. On Cu(111) H₂O removes a better-held molecule of the layer in about 10^-1 s (C₂H₃O₂* + H₂O → AcOH + OH*, +0.7 eV). What that leaves can differ from the calculated gap. On Cu(111) the layer may decompose far sooner than calculated, by a scission that wasn't searched. On HfO₂ the full layer's free energy is about 0.3 eV a cell above that of 7 of its 8 molecules, with its by-product at 0.1 Pa, so it may not fill. On HfO₂ no rate is given for the layer's loss by heat. The film's own surface is like HfO₂, so in this model further doses of the inhibitor would fare on the film as they do there.", "without the inhibitor": "By r²SCAN+rVV10, on Cu(111) the precursor is taken up by reacting (HfCp₂Cl₂ → C₁₀H₉Cl₂Hf* + H*, by C–H scission), at about 10^-1 s⁻¹, or at about 10^4 s⁻¹ if the product of another path (HfCp₂Cl₂ → Hf(C₅H₅)₂Cl* + Cl*), which can fall back, is used up at once. On Cu(111) that holds only if the H that it loses doesn't return, which is unlikely unless it reacts further, as the step is uphill in free energy even with that H gone as H₂. On HfO₂ the precursor is taken up by reacting (O–H* + HfCp₂Cl₂ → O–Hf(C₅H₅)₂Cl* + HCl), at about 10^4 s⁻¹. Its calculated uptake is left undecided between the two by r²SCAN+rVV10, but at least tenfold faster on HfO₂ by rev-vdW-DF2 and optB88-vdW."}}, "run_times": {"about": "Measured hours of all the calculations that this pair draws on, most of which other records share. A card is a GPU.", "programs": ["dft", "dft", "PET-MAD-S 1.6.0", "dft-python", "simple-dftd3 1.7"], "r²SCAN+rVV10": {"core_hours": 2176.72, "card_hours": 0.29}, "rev-vdW-DF2": {"core_hours": 240.08}, "optB88-vdW": {"core_hours": 197.19}, "HSE06-D3(BJ)": {"core_hours": 70.99, "card_hours": 0.3}, "ωB97M-V": {"core_hours": 250.9, "card_hours": 0.65}, "searches, and other runs": {"core_hours": 1074.85, "card_hours": 0.47}}}